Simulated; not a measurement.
{"formula": "Mg6ZnFeO8", "space_group": "P4/mmm", "property": "magnetic ordering temperature, exchange couplings and magnons", "method": {"name": "r²SCAN linear response, with a classical Monte Carlo", "program": "The DFT code and UppASD 6.0.2"}, "notes": ["The spins are turned slightly, with all the electrons free to relax, and the energy is mapped on E = −Σ J e·e over pairs of unit vectors, so a positive J favours parallel spins.", "The response leaves out the U with which the crystal was relaxed.", "The Curie–Weiss temperature is much rougher than an ordering temperature, and can have the wrong sign where couplings compete.", "A coupling's neighbours are the number of such pairs that an atom of its first site has, on average.", "With the same couplings, quantum spins S would have mean-field and Curie–Weiss temperatures (S + 1)/S times as large as these classical ones.", "The remaining notes are on the crystal's structure and ground state.", "In our tests on oxides, the gap in r²SCAN with a U missed measured ones by 0.5 eV on average, and was about as often too wide as too narrow.", "r²SCAN+U can choose the wrong magnetic order, or give one to a crystal that really has none."], "caution": "Some of these results are doubtful; see the notes after them.", "values": {"neel_temperature_K": 112, "mean_field_temperature_K": 258, "curie_weiss_temperature_K": -244, "model_keeps_the_order": true, "magnon_bandwidth_meV": 35, "fastest_magnon_speed_km_per_s": 16, "mean_spins_with_what_they_induce_μB": {"Fe": 3.92}, "chief_couplings": [{"pair": "Fe–Fe", "distance_Å": 4.23, "neighbours": 4, "spins": "opposed", "J_meV": -16.2}, {"pair": "Fe–Fe", "distance_Å": 5.98, "neighbours": 2, "spins": "parallel", "J_meV": 0.09}, {"pair": "Fe–Fe", "distance_Å": 5.98, "neighbours": 2, "spins": "parallel", "J_meV": -0.01}, {"pair": "Fe–Fe", "distance_Å": 8.46, "neighbours": 4, "spins": "parallel", "J_meV": 0.47}]}, "structure": {"cell": {"a": 4.229, "c": 8.487}, "sites": [["Mg", "1a", 0, 0, 0], ["Mg", "1c", 0.5, 0.5, 0], ["Mg", "4i", 0, 0.5, 0.249], ["Zn", "1b", 0, 0, 0.5], ["Fe", "1d", 0.5, 0.5, 0.5], ["O", "2e", 0, 0.5, 0.5], ["O", "2f", 0, 0.5, 0], ["O", "2g", 0, 0, 0.2482], ["O", "2h", 0.5, 0.5, 0.2439]], "relaxed_in": "r²SCAN+U (U = 2.5 eV on Fe)", "starting_structure": "a calculated one from the Materials Project"}, "ground_state": {"method": "r²SCAN+U", "program": "dft", "energy_above_hull_meV_per_atom": 21, "magnetic_order": "antiferromagnetic"}, "notes_on_the_results": {"notes": ["In this calculation it is an insulator.", "All of one atom's couplings add up to: Fe +66.6 meV. In such a sum each counts as positive where it favours this order. The model fades them out between 7 and 14 Å, and each sum is of the faded ones, though the chief couplings are given whole. In the model, parallel spins lie 65 meV per spin above this order, with the structure held.", "This order isn't quite stable in the model, but cooling it in UppASD finds nothing that is lower by a thousandth of its energy.", "In one direction its order has next to no stiffness, since its layers or chains are hardly coupled or since couplings cancel, and a lone layer or chain of such spins never quite orders. So the Monte Carlo's figure is only an estimate: the temperature at which the order spreads across the finite sample that was simulated, or across one of its layers. Whether and where the real crystal orders would depend on its anisotropy and on quantum fluctuations, which are left out.", "The magnons are from linear spin-wave theory without anisotropy. The long waves' speed in the slowest direction couldn't be settled.", "The response is on a k-mesh of 64 points, with a smearing of 0.05 eV.", "For Cr, Mn, Fe and Ni, r²SCAN's couplings are usually too strong (judging by Alaei et al., arXiv:2504.15764). Classical spins order too low, which partly hides that in the temperature.", "The remaining notes are on the crystal's structure and ground state.", "The lowest calculated mixture of competing phases rests on the fitted energy of Fe, with which that metal's compounds are usually off by 0.1 eV for each of its atoms, and seldom by over 0.3. Alloys and other metal-rich compounds of Fe are left out in r²SCAN+U, and one of them might lower the mixture."]}, "run_times": {"this_property": ["r²SCAN single point (32 atoms, 64 k-points, spin-polarised, light settings): 19 s on 16 vCPUs (AMD EPYC).", "r²SCAN single point with exchange couplings (32 atoms, 64 k-points, spin-polarised): 1.9 min on 16 vCPUs (Intel Xeon).", "UppASD, classical Heisenberg Monte Carlo temperature scan with the model's ground state and spin waves (2 spins and 78 couplings per cell, supercells of some thousands of spins): 2.2 min on 2 vCPUs (AMD EPYC).", "Together these used 41 vCPU-minutes."]}}